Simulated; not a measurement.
{"formula": "C6H16CoN10O8", "space_group": "P-1", "property": "relaxed structure and formation energy", "method": {"name": "r²SCAN+rVV10", "program": "dft", "known_error": "On molecular and organic crystals with hydrogen in our tests, none with a Hubbard U, it put 14 formation energies 0.1 eV per atom below their measured enthalpies, and made volumes 5% too small, on average. Its competing phases and elements may have used any of our builds. Put on one zero, their energies agreed within 0.13 meV per atom in nine of ten, but about one magnetic run in fifty ended in another state."}, "notes": ["The hull is built from a list of measured and predicted phases of these elements, in the same method. Most of those were relaxed by a learned potential and then loosely by DFT, which in a few left the potential's cell as it was.", "In our tests the cohesive energies of 22 transition metals missed by 0.4 eV per atom on average, and a compound carries its elements' errors in proportion.", "The formation energy leaves out zero-point energy, which matters with so much hydrogen, and in our tests those of compounds rich in N–H bonds lay 0.06 to 0.19 eV per atom below their measured enthalpies.", "The cohesive energy is relative to free atoms, and not to free molecules.", "An organic compound can lie far above the hull and still keep, since its bonds change only over high barriers.", "The groups are judged by their atoms' distances, and leave out bonds to metals.", "A label such as C1 counts that element's sites, in the structure's order.", "The formation energy is relative to ferromagnetic fcc Co (lower in r²SCAN+rVV10 than its usual form), graphite, O₂ molecules, N₂ molecules and H₂ molecules.", "Our list of phases has no other structure of this formula, so none was compared.", "Without a U, the gap in r²SCAN+rVV10 of a compound with moments on an open d shell can be several times too narrow.", "r²SCAN+rVV10 can choose the wrong magnetic order, or give one to a crystal that really has none."], "caution": "Some of these results are doubtful; see the notes after them.", "structure": {"cell": {"a": 5.994, "b": 6.334, "c": 9.281, "alpha": 80.98, "beta": 85.09, "gamma": 77.44}, "sites": [["Co", "1a", 0, 0, 0], ["C", "2i", 0.2729, 0.2817, 0.4542], ["C", "2i", 0.4255, 0.4176, 0.2064], ["C", "2i", 0.4316, 0.7917, 0.8429], ["O", "2i", 0.1171, 0.9002, 0.2094], ["O", "2i", 0.1968, 0.2465, 0.9508], ["O", "2i", 0.2688, 0.7657, 0.9328], ["O", "2i", 0.4829, 0.9732, 0.7924], ["N", "2i", 0.0276, 0.3922, 0.282], ["N", "2i", 0.0719, 0.2364, 0.5079], ["N", "2i", 0.0721, 0.6916, 0.6021], ["N", "2i", 0.2472, 0.3776, 0.3145], ["N", "2i", 0.4652, 0.2486, 0.5247], ["H", "2i", 0.0359, 0.8719, 0.305], ["H", "2i", 0.1169, 0.377, 0.8908], ["H", "2i", 0.2478, 0.9639, 0.2215], ["H", "2i", 0.3164, 0.1712, 0.8857], ["H", "2i", 0.3483, 0.5245, 0.1118], ["H", "2i", 0.3859, 0.73, 0.5321], ["H", "2i", 0.4759, 0.1388, 0.6177], ["H", "2i", 0.4619, 0.4975, 0.7488]], "relaxed_in": "r²SCAN+rVV10", "before_relaxation": {"source": "a measured one from the Crystallography Open Database", "space_group": "P-1", "cell": {"a": 6.087, "b": 6.538, "c": 9.49, "alpha": 79.3, "beta": 83.34, "gamma": 76.14}, "sites": [["Co", "1a", 0, 0, 0], ["C", "2i", 0.2699, 0.2812, 0.4551], ["C", "2i", 0.4262, 0.4102, 0.2066], ["C", "2i", 0.4323, 0.7944, 0.8418], ["O", "2i", 0.119, 0.9054, 0.2045], ["O", "2i", 0.1938, 0.2416, 0.9453], ["O", "2i", 0.2683, 0.769, 0.9311], ["O", "2i", 0.4852, 0.9694, 0.791], ["N", "2i", 0.0305, 0.3877, 0.2852], ["N", "2i", 0.0707, 0.2392, 0.5115], ["N", "2i", 0.0709, 0.6911, 0.5978], ["N", "2i", 0.2485, 0.3718, 0.3165], ["N", "2i", 0.4588, 0.248, 0.5232], ["H", "2i", 0.044, 0.884, 0.2802], ["H", "2i", 0.111, 0.358, 0.898], ["H", "2i", 0.226, 0.955, 0.212], ["H", "2i", 0.305, 0.177, 0.89], ["H", "2i", 0.3571, 0.5074, 0.1224], ["H", "2i", 0.421, 0.726, 0.525], ["H", "2i", 0.473, 0.161, 0.6], ["H", "2i", 0.4729, 0.5175, 0.7558]]}}, "values": {"formation_energy_eV_per_atom": -0.512, "energy_above_hull_meV_per_atom": 172, "cohesive_energy_eV_per_atom": 4.4, "band_gap_eV": 1.92, "gap_is_direct": true, "least_direct_gap_eV": 1.92, "density_g_per_cm3": 2.03, "volume_Å3_per_atom": 8.27, "magnetic_order": "ferromagnetic", "kind_of_order_is_decided_in_this_method": false, "net_moment_μB_per_formula_unit": 3.0, "covalent_groups_of_non_metals_per_formula_unit": {"C3H4N5O2": 2, "H2O": 4}, "dimensions_of_bonding": 0, "is_polar": false, "nearest_neighbours_Å": {"O–H": 0.98, "N–H": 1.02, "C–H": 1.09, "C–O": 1.25, "N–N": 1.28, "C–N": 1.33, "Co–O": 2.07}, "neighbours": {"Co": "6 O (2 at 2.07, 2 at 2.08 and 2 at 2.13 Å) [CoO₆ octahedron, angles 86 to 94°]", "C1": "3 N (1 at 1.33, 1 at 1.34 and 1 at 1.35 Å)", "C2": "2 H at 1.09 Å (108° apart), 1 N at 1.44 Å and 1 C at 1.53 Å (N–C–C 113°)", "C3": "2 O at 1.25 and 1.26 Å (125° apart) and 1 C at 1.53 Å", "O1 and O2": "2 H at 0.98 to 0.99 Å (106 to 109° apart) and 1 Co at 2.08 to 2.13 Å", "O3": "1 C at 1.25 Å and 1 Co at 2.07 Å (C–O–Co 128°)", "O4": "1 C at 1.26 Å", "N1 and N3": "2 N at 1.28 to 1.36 Å (106 to 112° apart)", "N2": "1 C at 1.34 Å and 1 N at 1.35 Å (C–N–N 106°)", "N4": "2 C at 1.35 and 1.44 Å and 1 N at 1.36 Å", "N5": "2 H at 1.02 Å (118° apart) and 1 C at 1.33 Å", "H1": "1 O at 0.99 Å, facing 1 N at 1.88 Å (O–H···N 168°)", "H2": "1 O at 0.98 Å, facing 1 N at 2.10 Å (O–H···N 165°)", "H3 and H4": "1 O at 0.98 to 0.99 Å, facing 1 O at 1.72 to 1.73 Å (O–H···O 162 to 163°)", "H5 and H8": "1 C at 1.09 Å", "H6": "1 N at 1.02 Å, facing 1 N at 1.99 Å (N–H···N 168°)", "H7": "1 N at 1.02 Å, facing 1 O at 1.79 Å (N–H···O 173°)"}, "lowest_mixture_of_other_formulas": [{"formula": "NH4CH2O2N", "space_group": "Ibam", "share_of_atoms": 0.715, "formation_energy_eV_per_atom": -0.731, "structure_is_from": "the Materials Project"}, {"formula": "N2", "space_group": "P4_2/mnm", "share_of_atoms": 0.114, "formation_energy_eV_per_atom": -0.047, "structure_is_from": "the Materials Project"}, {"formula": "CoCO3", "space_group": "R-3c", "share_of_atoms": 0.098, "formation_energy_eV_per_atom": -1.426, "structure_is_from": "the Materials Project"}, {"formula": "C", "share_of_atoms": 0.062}, {"formula": "Co3O4", "space_group": "Fd-3m", "share_of_atoms": 0.011, "formation_energy_eV_per_atom": -1.409, "structure_is_from": "the Materials Project"}], "energy_above_that_mixture_meV_per_atom": 172}, "measured": ["Measured at 193 K: a = 6.087 Å, b = 6.538 Å, c = 9.490 Å, α = 79.30°, β = 83.34° and γ = 76.14° (Li et al., Acta Crystallographica C, 2008; COD 2016389). The relaxed volume is 5.6% smaller. In the measured cell, the relaxed fractional coordinates put every atom but H within 0.08 Å of its measured place, and every H within 0.24 Å. A measured place of H is often rough, above all where it was found with X-rays, which hardly see H and put it too near the atom that it is bonded to.", "Measured: volume 8.76 Å³/atom (193 K, diffraction)."], "notes_on_the_results": {"notes": ["DFT reaches this structure both by itself and after a learned potential has taken the relaxation's first steps. No distortion of lower symmetry was looked for, except any that an order of spins or orbitals brings, so the crystal may be unstable against one.", "Another state ties with parallel spins, which are shown by convention.", "The lowest orders that were compared lie within 1 meV per magnetic atom of each other, so in this method the crystal would order only below about 10 K, if at all, unless other pairs of spins couple more strongly.", "Its volume ends 6% smaller than in the measured structure from which it began. The calculation leaves out thermal and zero-point expansion.", "The strongest bonds, judged by their lengths, form separate CoC₆O₈N₁₀H₁₆ groups, and the shortest contact between those is O–H at 1.73 Å. Between atoms other than H it is O–O at 2.69 Å.", "The relaxed crystal is itself among the listed phases, and the Materials Project or the COD lists a sample in its space group.", "The magnetic order is undecided, since the lowest states are too close to rank with confidence.", "The band gap is direct, at the zone-boundary point k = (0, 0, 0.5). Both edges of the gap belong to the minority spin. The valence bands are as high at Γ, to within 0.01 eV. Here k is in the reciprocal axes of the conventional cell."]}, "run_times": {"relaxation_and_ground_state": ["The learned potential PET-OMat, first guess at the structure, which DFT may not use (41 atoms): 18 s on 4 vCPUs (AMD EPYC).", "r²SCAN+rVV10 single point, 19 runs: from 6 s (41 atoms, 18 k-points, light settings) to 37 s (41 atoms, 120 k-points, spin-polarised) on 16 vCPUs, summing to 4.3 min.", "r²SCAN+rVV10 relaxation, 7 runs (spin-polarised): from 10 s (41 atoms, 32 k-points, 2 steps) to 81 s (41 atoms, 32 k-points, 15 steps) on 16 vCPUs, summing to 5.2 min.", "r²SCAN+rVV10 single point with band energies, 2 runs (41 atoms, 120 k-points, spin-polarised): 40 s (bands at 46 k-points) and 46 s (bands at 136 k-points) on 16 vCPUs (AMD EPYC).", "Together these used 3.0 vCPU-hours."]}}